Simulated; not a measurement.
{"formula": "Tl2Te3", "space_group": "Cc", "property": "an insulator's quasiparticle gap, as photoemission measures it", "method": {"name": "G₀W₀, starting from the crystal as relaxed in r²SCAN+rVV10", "program": "dft", "settings": {"start": "PBE"}, "as_run": ["G₀W₀ from PBE, by the DFT code, on the structure that r²SCAN+rVV10 relaxed in the DFT code, with the screening's full dependence on frequency and without spin–orbit coupling or phonons."], "by_quantity": ["band gap, least direct gap: G₀W₀ from PBE"], "in_general": "One step of many-body perturbation theory corrects a starting functional's band edges for screened exchange and correlation. Excitons, phonons and spin–orbit coupling, which usually lower absorption edges, are left out. Started from r²SCAN it averaged 0.1 eV above 24 simple solids' measured gaps, and started from HSE06 0.3, scattering by 0.2. From r²SCAN, shallow filled d levels left gaps too narrow, by 1.4 eV in CuCl and 0.5 in ZnO, probably partly because our basis is incomplete. The DFT code calculates the quasiparticle levels. Our own scripts extrapolate them in plane waves and k-points, interpolate the corrections onto the crystal's denser bands, and for heavy atoms may estimate spin–orbit coupling from its effect in r²SCAN.", "caveats": ["One step of GW depends on its start. From PBE it usually leaves gaps too narrow, most with shallow filled d levels, or where it more than doubles PBE's gap."]}, "notes": ["G₀W₀ from PBE, by the DFT code, on the structure that r²SCAN+rVV10 relaxed in the DFT code, with the screening's full dependence on frequency and without spin–orbit coupling or phonons."], "caution": "Some of these results are doubtful; see the notes after them.", "structure": {"cell": {"a": 12.005, "b": 6.732, "c": 10.298, "beta": 123}, "sites": [["Tl", "4a", 0, 0.0127, 0], ["Tl", "4a", 0.0747, 0.4112, 0.7403], ["Te", "4a", 0.266, 0.2326, 0.5206], ["Te", "4a", 0.2852, 0.3537, 0.1375], ["Te", "4a", 0.3308, 0.0511, 0.8013]], "relaxed_in": "r²SCAN+rVV10", "starting_structure": "a calculated one from the Materials Project"}, "values": {"band_gap_by_G₀W₀_from_PBE_in_eV": 0.66, "least_direct_gap_by_G₀W₀_from_PBE_in_eV": 1.0, "excess_of_the_least_direct_gap_over_the_band_gap_by_G₀W₀_from_PBE_in_eV": 0.35}, "notes_on_the_results": {"notes": ["Band gap by G₀W₀: 0.66 eV, indirect, from a point near k = (0.42, 0, −0.56) to a point near k = (0, 0.44, 0). The least direct gap is 1.00 eV, at a point near k = (0.15, 0.54, −0.01). Here k is in the reciprocal axes of the conventional cell.", "In PBE, G₀W₀'s two edge states lie 0.37 eV apart. With bare exact exchange in place of PBE's exchange and correlation they would lie 4.1 eV apart, so screening takes back 3.4 eV. The quasiparticles' weights Z are 0.74 at the top and 0.74 at the bottom.", "Convergence: 18 k-points, with the screening and the empty bands cut off at 100 eV, give an unconverged 0.65 eV. Extrapolating the mesh, from 9 and 18 points, changes that by −0.01 eV. Extrapolating the basis, by runs with harder PAW files and cutoffs of up to 260 eV on a coarser mesh, and by a remainder that is fitted to higher cutoffs in small cells, changes it by +0.03 eV. An edge lies between the mesh's points, where the correction is interpolated. The numerical error is about ±0.07 eV, mostly from the basis.", "Spin–orbit coupling narrows r²SCAN's gap by 0.18 eV."], "on_the_method": {"caveats": ["An edge lies between the mesh's points, where the correction is interpolated. The numerical error is about ±0.07 eV, mostly from the basis."], "uncertainty_of_the_calculation": {"band gap": "0.07 eV"}}}, "run_times": {"this_calculation": ["G₀W₀@PBE quasiparticle energies with their ground state, 3 runs (10 atoms): from 1.7 min (4 k-points, 867 bands, 100 eV screening cutoff) to 4.9 min (9 k-points, 867 bands, 100 eV screening cutoff) on 4 vCPUs (AMD EPYC), summing to 9.7 min.", "G₀W₀@PBE quasiparticle energies with their ground state, 2 runs (10 atoms): 3.6 min (4 k-points, 1,770 bands, 165 eV screening cutoff) and 11 min (18 k-points, 867 bands, 100 eV screening cutoff) on 16 vCPUs.", "G₀W₀@PBE quasiparticle energies with their ground state (10 atoms, 4 k-points, 3,413 bands, 260 eV screening cutoff): 13 min on 60 vCPUs (AMD EPYC).", "r²SCAN+rVV10 single point with band energies (10 atoms, 60 k-points, bands at 8 k-points): 19 s on 4 vCPUs (Intel Xeon 6975P-C).", "r²SCAN single point, 2 runs (10 atoms): 9 s (36 k-points) and 28 s (108 k-points) on 4 vCPUs (Intel Xeon 6975P-C).", "r²SCAN single point with band energies, 5 runs (10 atoms, 60 k-points): from 12 s (bands at 4 k-points) to 70 s (bands at 115 k-points) on 4 vCPUs, summing to 2.6 min.", "r²SCAN+SOC single point with band energies (10 atoms, 48 k-points, with a search for the band edges over many further k-points): 4 s on one H100 GPU.", "Together these used 17 vCPU-hours and 4 s of an H100."]}}